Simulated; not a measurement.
{"formula": "Fe4(PO4)3(OH)3", "space_group": "C2/c", "property": "relaxed structure and formation energy", "method": {"name": "r²SCAN+U (U = 2.5 eV on Fe)", "program": "dft", "known_error": "On oxides and halides with a U in our tests, it missed measured formation enthalpies by 0.03 eV per atom and volumes by 1% on average. Its competing phases and elements may have used any of our builds. Put on one zero, their energies agreed within 0.13 meV per atom in nine of ten, but about one magnetic run in fifty ended in another state."}, "notes": ["The hull is built from a list of measured and predicted phases of these elements, in the same method. Most of those were relaxed by a learned potential and then loosely by DFT, which in a few left the potential's cell as it was.", "The energies of the metals with a U, and of O₂, F₂ and Cl₂, each have a shift that is fitted to measured formation enthalpies.", "A label such as Fe1 counts that element's sites, in the structure's order.", "The formation energy is relative to Fe's fitted energy, H₂ molecules, black P (measured enthalpies usually start from red P or else from white P, which lies higher) and O₂'s fitted energy.", "Our list of phases has no other structure of this formula, so none was compared.", "In our tests on oxides, the gap in r²SCAN with a U missed measured ones by 0.5 eV on average, and was about as often too wide as too narrow.", "r²SCAN+U can choose the wrong magnetic order, or give one to a crystal that really has none."], "values": {"formation_energy_eV_per_atom": -1.977, "energy_above_hull_meV_per_atom": 0, "band_gap_eV": 2.61, "gap_is_direct": false, "least_direct_gap_eV": 2.62, "density_g_per_cm3": 3.5, "volume_Å3_per_atom": 10.62, "magnetic_order": "antiferromagnetic", "kind_of_order_is_decided_in_this_method": true, "net_moment_μB_per_formula_unit": 0.0, "dimensions_of_bonding": 3, "is_polar": false, "nearest_neighbours_Å": {"H–O": 0.97, "P–O": 1.52, "Fe–O": 1.9}, "neighbours": {"Fe1 and Fe2": "6 O at 1.90 to 2.16 Å [FeO₆ octahedron, uneven bonds, angles 73 to 100°]", "H1": "1 O at 0.97 Å, facing 2 O at 2.27 Å (O–H···O 147°)", "H2": "1 O at 0.98 Å, facing 1 O at 2.06 Å (O–H···O 154°)", "P1 and P2": "4 O at 1.52 to 1.55 Å", "O1": "1 H at 0.97 Å and 2 Fe at 1.93 Å (Fe–O–Fe 135°)", "O2, O4, O7 and O8": "1 P at 1.52 to 1.53 Å and 1 Fe at 1.90 to 1.92 Å (P–O–Fe 142 to 157°)", "O3 and O5": "1 P at 1.55 Å and 2 Fe at 2.06 to 2.14 Å", "O6": "1 H at 0.98 Å and 3 Fe (1 at 2.04, 1 at 2.15 and 1 at 2.16 Å)"}, "shortest_distances_of_other_pairs_Å": {"Fe–Fe": 2.99}, "lowest_mixture_of_other_formulas": [{"formula": "FePO4·H2O", "space_group": "C2/c", "share_of_atoms": 0.54, "formation_energy_eV_per_atom": -1.853, "structure_is_from": "the Materials Project"}, {"formula": "FePO4", "space_group": "P-1", "share_of_atoms": 0.36, "formation_energy_eV_per_atom": -2.197, "structure_is_from": "the Materials Project"}, {"formula": "Fe2O3", "space_group": "R-3c", "share_of_atoms": 0.1, "formation_energy_eV_per_atom": -1.703, "structure_is_from": "the Materials Project"}], "energy_above_that_mixture_meV_per_atom": -16}, "measured": ["Measured at an unlisted temperature: a = 19.555 Å, b = 7.376 Å, c = 7.429 Å and β = 102.26° (Torardi et al., Journal of Solid State Chemistry 82, 203, 1989; COD 1530891). The relaxed volume is 1.4% larger. In the measured cell, the relaxed fractional coordinates put every atom but H within 0.10 Å of its measured place, and every H within 0.21 Å. A measured place of H is often rough, above all where it was found with X-rays, which hardly see H and put it too near the atom that it is bonded to.", "Measured: volume 10.47 Å³/atom (diffraction)."], "structure": {"cell": {"a": 19.592, "b": 7.443, "c": 7.459, "beta": 102.51}, "sites": [["Fe", "8f", 0.0768, 0.2234, 0.158], ["Fe", "8f", 0.1692, 0.4871, 0.8562], ["H", "4e", 0, -0.0054, 0.25], ["H", "8f", 0.206, 0.2957, 0.1277], ["P", "4e", 0, 0.6172, 0.25], ["P", "8f", 0.1696, 0.1382, 0.5891], ["O", "4e", 0, 0.1251, 0.25], ["O", "8f", 0.0216, 0.2618, 0.9165], ["O", "8f", 0.0627, 0.4954, 0.2351], ["O", "8f", 0.1142, 0.004, 0.6148], ["O", "8f", 0.1394, 0.2593, 0.421], ["O", "8f", 0.1645, 0.3722, 0.1022], ["O", "8f", 0.1905, 0.26, 0.7581], ["O", "8f", 0.2341, 0.0408, 0.5548]], "relaxed_in": "r²SCAN+U (U = 2.5 eV on Fe)", "before_relaxation": {"source": "a measured one from the Crystallography Open Database", "space_group": "C2/c", "cell": {"a": 19.555, "b": 7.376, "c": 7.429, "beta": 102.26}, "sites": [["Fe", "8f", 0.0756, 0.2233, 0.1559], ["Fe", "8f", 0.1694, 0.4874, 0.8526], ["H", "4e", 0, 0.019, 0.25], ["H", "8f", 0.197, 0.284, 0.115], ["P", "4e", 0, 0.6151, 0.25], ["P", "8f", 0.1687, 0.135, 0.5852], ["O", "4e", 0, 0.1225, 0.25], ["O", "8f", 0.0192, 0.2658, 0.9178], ["O", "8f", 0.0629, 0.492, 0.2397], ["O", "8f", 0.1119, 0.0025, 0.6041], ["O", "8f", 0.1422, 0.2549, 0.4132], ["O", "8f", 0.1635, 0.3728, 0.0979], ["O", "8f", 0.1866, 0.2589, 0.7528], ["O", "8f", 0.2338, 0.034, 0.5615]]}}, "notes_on_the_results": {"notes": ["DFT reaches this structure both by itself and after a learned potential has taken the relaxation's first steps. No distortion of lower symmetry was looked for, except any that an order of spins or orbitals brings, so the crystal may be unstable against one.", "Through its 6 O, Fe1 shares a face with 1 Fe, and corners with 2 Fe (Fe–O–Fe 125 to 135°) and 4 P. Through its 6 O, Fe2 shares a face with 1 Fe, and corners with 3 Fe (Fe–O–Fe 125 to 126°) and 4 P. Through its 4 O, P1 shares corners with 6 Fe. Through its 4 O, P2 shares corners with 5 Fe.", "The FePO₄ in the mixture lies 17 meV per atom below a measured form, which is in space group P3_121 (COD 1518115).", "The relaxed crystal is itself among the listed phases, one from the Materials Project, and the Materials Project or the COD lists a sample in its space group.", "Occupations of the d shells' natural orbitals, out of 1 for each spin, with U = 2.5 eV on Fe: Fe1, majority 1.00, 0.99 × 4 and minority 0.23, 0.20, 0.11 × 2, 0.07; Fe2, majority 1.00 × 2, 0.99 × 3 and minority 0.23 × 2, 0.11, 0.08, 0.07.", "The band gap is indirect, from the zone-boundary point k = (0.5, 0.5, −0.5) to Γ. The least direct gap lies at the zone-boundary point k = (0.5, 0.5, −0.5). Here k is in the reciprocal axes of the conventional cell."]}, "run_times": {"relaxation_and_ground_state": ["The learned potential PET-OMat, first guess at the structure, which DFT may not use (50 atoms): 10 s on 4 vCPUs (AMD EPYC).", "r²SCAN+U single point, 60 runs: from 10 s (50 atoms, 24 k-points, spin-polarised) to 97 s (50 atoms, 24 k-points, spin-polarised, light settings) on 16 vCPUs, summing to 26 min.", "r²SCAN+U relaxation, 3 runs (50 atoms, spin-polarised): from 24 s (15 k-points, 6 steps) to 73 s (24 k-points, 7 steps) on 16 vCPUs, summing to 2.5 min.", "r²SCAN+U single point with band energies, 3 runs (50 atoms, 75 k-points, spin-polarised): from 64 s (bands at 17 k-points) to 1.8 min (bands at 110 k-points) on 16 vCPUs (AMD EPYC), summing to 4.3 min.", "Together these used 8.8 vCPU-hours."]}}